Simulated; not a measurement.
{"formula": "NaScIn2Br6", "space_group": "R3", "property": "effective masses", "method": {"name": "r²SCAN+rVV10 without spin–orbit coupling or phonons, as the bare bands' conductivity masses, averaged over each edge's carriers at 300 K", "program": "The DFT code and BoltzTraP2 26.3.1"}, "notes": ["A carrier's mass is the harmonic mean over directions.", "The distance to the next band is the least at one k-point, among the states within 0.1 eV of the edge.", "Coordinates of k are in the reciprocal axes of the conventional cell.", "The remaining notes are on the crystal's structure and ground state.", "The gap of a halide in r²SCAN+rVV10 is typically 25 to 35% too narrow, by our tests."], "caution": "Some of these results are doubtful; see the notes after them.", "values": {"electron_mass_mₑ": 4.4, "electron_masses_by_direction_mₑ": {"in the ab plane": 5.3, "along c": 3.3}, "electron_density_of_states_mass_mₑ": 8.2, "effective_density_of_conduction_states_at_300_K_per_cm3": 5.9e+20, "conduction_bottom_at": "Γ", "distance_to_the_next_conduction_band_eV": 0.0, "hole_mass_mₑ": 1.9, "hole_masses_by_direction_mₑ": {"in the ab plane": 3.0, "along c": 1.1}, "hole_density_of_states_mass_mₑ": 2.0, "effective_density_of_valence_states_at_300_K_per_cm3": 7.1e+19, "valence_top_at": "zone-boundary point k = (0, 0, 1.5)", "distance_to_the_next_valence_band_eV": 0.1}, "structure": {"cell": {"a": 7.705, "c": 18.065}, "sites": [["Na", "3a", 0, 0, 0], ["Sc", "3a", 0, 0, 0.4968], ["In", "3a", 0, 0, 0.2663], ["In", "3a", 0, 0, 0.7702], ["Br", "9b", 0.0149, 0.4327, 0.2429], ["Br", "9b", 0.0994, 0.7379, 0.076]], "relaxed_in": "r²SCAN+rVV10", "starting_structure": "a calculated one from the Alexandria database"}, "ground_state": {"method": "r²SCAN+rVV10", "program": "dft", "energy_above_hull_meV_per_atom": 21, "magnetic_order": "none"}, "notes_on_the_results": {"notes": ["Two bands meet at the conduction bottom, to within 5 meV.", "HSE06 puts the conduction bottom at zone-boundary point k = (0.5, 0, 0.5), so the electrons' masses may differ from these."], "on_the_method": {"known_error": "We have no test on bands as narrow as its electrons', whose masses depend strongly on the functional, and whose real carriers often hop as small polarons, while in our tests the holes' masses of nine semiconductors were 13% off HSE06's."}}, "run_times": {"this_property": ["r²SCAN+rVV10 single point with band energies (10 atoms, 3×3×3 k-mesh, bands at 30 k-points): 24 s on 4 vCPUs (Intel Xeon).", "r²SCAN+rVV10 single point with band energies, 4 runs (10 atoms, 3×3×3 k-mesh): from 8 s (bands at 151 k-points) to 20 s (bands at 320 k-points) on 16 vCPUs (Intel Xeon), summing to 66 s.", "BoltzTraP2, band interpolation and Boltzmann transport (10 atoms, 5 bands, 373 irreducible k-points): 4 s on 4 vCPUs (Intel Xeon).", "Together these used 19 vCPU-minutes."]}}